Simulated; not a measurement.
{"formula": "Ba2(TeO2)(TeO3)", "space_group": "Pm", "property": "dielectric response", "method": {"name": "r²SCAN perturbation theory, at 0 K", "program": "dft", "known_error": "In our tests against measurements, in r²SCAN, electronic permittivities of main-group and closed-shell compounds were typically 4% too high (65 crystals), and static ones under 20 were 4% off (85, mostly measured at room temperature)."}, "notes": ["In our tests on crystals that have gaps under 1.5 eV and no Pb or Bi, the electronic permittivity was up to 40% off.", "The indices and the reflectance, at normal incidence, hold well below the gap and above the vibrations, and the polarisability is by Clausius and Mossotti's relation. A single permittivity is a mean over directions, and the single index and the reflectance follow from the mean electronic permittivity. The principal indices are listed lowest first, and the birefringence is their spread.", "Tensors have x along a and y in the plane of a and b, and a Born tensor is that of the atom at its site's listed position, with a row for each direction of the field. An element's sites are numbered in the structure's order.", "The listed frequencies are harmonic, at Γ and transverse, with each degenerate set given once. Stability away from Γ wasn't calculated.", "The static permittivity is for a cell that keeps its shape, so it leaves out any part from a piezoelectric strain.", "The values leave out spin–orbit coupling."], "caution": "Some of these results are doubtful; see the notes after them.", "structure": {"cell": {"a": 4.557, "b": 5.973, "c": 7.169, "beta": 107.08}, "sites": [["Ba", "1a", 0, 0, 0], ["Ba", "1b", 0.3273, 0.5, 0.6427], ["Te", "1a", 0.7165, 0, 0.4633], ["Te", "1b", 0.604, 0.5, 0.1764], ["O", "1a", 0.2917, 0, 0.4289], ["O", "2c", 0.4915, 0.2592, 0.9894], ["O", "2c", 0.8311, 0.2358, 0.642]], "relaxed_in": "r²SCAN", "starting_structure": "a calculated one from the Alexandria database"}, "values": {"static_permittivity": 11.0, "electronic_permittivity": 3.92, "ionic_permittivity": 7.11, "refractive_index": 1.98, "principal_refractive_indices": [1.911, 1.999, 2.025], "birefringence": 0.114, "reflectance_below_the_gap": 0.108, "electronic_polarisability_Å3_per_formula_unit": 22.0, "static_permittivity_tensor": [[9.3, 0, 0.21], [0, 13.9, 0], [0.21, 0, 9.91]], "electronic_permittivity_tensor": [[4.09, 0, 0.06], [0, 3.99, 0], [0.06, 0, 3.66]], "born_charges_e": [{"site": "Ba1", "mean": 2.88, "tensor": [[3.07, 0, 0.14], [0, 2.79, 0], [0.04, 0, 2.77]]}, {"site": "Ba2", "mean": 2.74, "tensor": [[2.72, 0, -0.08], [0, 2.67, 0], [0, 0, 2.85]]}, {"site": "Te1", "mean": 3.01, "tensor": [[3.76, 0, 0.53], [0, 2.96, 0], [0.52, 0, 2.3]]}, {"site": "Te2", "mean": 0.84, "tensor": [[-0.62, 0, 0.27], [0, 1.89, 0], [0.18, 0, 1.26]]}, {"site": "O1", "mean": -2.06, "tensor": [[-3.63, 0, 0], [0, -1.25, 0], [-0.52, 0, -1.3]]}, {"site": "O2", "mean": -1.8, "tensor": [[-1.14, -0.1, -0.15], [-0.12, -2.27, -0.74], [-0.1, -0.24, -1.99]]}, {"site": "O3", "mean": -1.9, "tensor": [[-1.5, -0.28, -0.29], [-0.05, -2.26, -0.76], [-0.01, -0.26, -1.95]]}], "infrared_active_frequencies_cm-1": [52, 61, 72, 77, 81, 92, 102, 114, 115, 163, 167, 175, 188, 193, 195, 305, 321, 338, 356, 606, 631, 663, 674, 736], "permittivity_that_each_adds": [0.06, 1.02, 1.05, 0.19, 0.0, 0.05, 0.75, 0.34, 0.93, 0.04, 0.2, 0.61, 0.49, 0.0, 0.12, 0.03, 0.19, 0.27, 0.17, 0.2, 0.22, 0.05, 0.09, 0.03], "other_optical_frequencies_cm-1": [], "highest_polar_longitudinal_frequency_cm-1": 749}, "ground_state": {"method": "r²SCAN", "program": "dft", "energy_above_hull_meV_per_atom": 83, "magnetic_order": "none"}, "notes_on_the_results": {"notes": ["The least direct gap is only 1.06 eV in r²SCAN, whose gaps are usually too narrow, so the electronic permittivity and the figures that grow with it may be too large. In our tests r²SCAN's ε∞ was 7% above measurement in GaAs, but 29% in Cu₂O, whose band edge has d states.", "Of the 7.11 that the ions add to the mean permittivity, 1.05 comes from the vibration at 72 cm⁻¹ (kinetic energy 46% Te, 30% O and 24% Ba), 1.02 from that at 61 cm⁻¹ (49% Te, 37% Ba and 14% O) and 0.93 from that at 115 cm⁻¹ (52% Ba, 35% Te and 13% O). The polar vibrations' mean frequency, weighted by what each adds and taken over inverse squares, is 98 cm⁻¹.", "The lowest optical vibration's kinetic energy is 87% Te, and the highest one's 92% O.", "The remaining notes are on the crystal's structure and ground state.", "The crystal's relaxation began in space group P1 with 9 atoms in the primitive cell, and ended within 0.03 Å of the higher symmetry of space group Pm.", "At its size, the gap in r²SCAN is typically 20 to 40% too narrow, by our tests, and can be under half the real one."]}, "run_times": {"this_property": ["r²SCAN DFPT Γ-point phonons, permittivity and Born charges with their ground state (9 atoms, 144 k-points, further k-points of its own for the field's response): 3.1 min on 16 vCPUs (Intel Xeon)."]}}